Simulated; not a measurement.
{"fragment": "Ti(cyclo[CCHCHCHCH])(CH3)2Cp", "formula": "TiC12H15", "abbreviations": {"Cp": "cyclopentadienyl, C5H5"}, "face": "C54-TiSi₂(111)", "about": "Part of a network of reactions for the thermal atomic layer deposition of TiSi2 on itself. The slab was cut from the crystal at rev-vdW-DF2's lattice (a = 4.805, b = 8.267, c = 8.541 Å), and is 6.9 Å thick, with its lowest 42% of atoms held and Si outermost. In rev-vdW-DF2 it had the lowest surface energy of 26 endings of 9 low-index faces that aren't polar, each in its smallest cell, at chemical potentials midway between those of the film's equilibria with its two neighbouring solids. In rev-vdW-DF2's tests of this slab with Cl, CO and an adatom, a finer k-mesh than the energies' moved an energy of adsorption by up to 0.01 eV (1.1%), a wider cell (where the site was the same) by 0.006 eV (0.5%), and more held layers by 0.04 eV (3.5%), where the percentages are of those energies' mean size. The film is taken to be this form of the crystal, though it may grow in another, or be amorphous.", "method": "Plane-wave PAW DFT. rev-vdW-DF2 made the structures and vibrations, from starts that learned potentials proposed, and r²SCAN+rVV10, optB88-vdW and RPBE are single points on those structures. optB88-vdW is close kin to rev-vdW-DF2, so their agreement shows little, and RPBE has no dispersion, so it binds large fragments too weakly. A star marks what is adsorbed. Each fragment is alone in its cell on a clean face, where a film that grows is crowded and rough. Energies are electronic, with no zero-point energy unless they say so. The slab is Ti32Si64, with its lowest 40 atoms held, in a cell of 1.82 nm² by 27.5 Å, with a dipole correction. Its k-mesh is 2×2 shifted for structures and 2×2 shifted for energies, which are extrapolated from a Gaussian smearing of 0.2 eV. Each energy had a search for lower electronic states. rev-vdW-DF2's also tested for a magnet, and the other methods have spin only where it found one. Free molecules and solids were relaxed in rev-vdW-DF2 too, in cells and meshes of their own, and each method has one cutoff for them and the slab. Atoms count as bonded within 1.22 times the sum of their covalent radii plus 0.1 Å, and hollows of different stacking aren't told apart. Wavenumbers are with the slab held still, so by the reduced mass the stretch of a bond to one of its atoms is too low, by up to about half where that atom is much the lighter.", "search": "The learned potential PET-MAD relaxed 112 starts, which were made by docking it at random sites. It then tried 96 changes to the lowest. Another learned potential relaxed 144 more starts. DFT relaxed 4 of the proposed structures.", "known_errors": ["Against 9 binding energies of H, O and small molecules on Ru, Rh and Ir, derived from measurements, the mean absolute error was 0.33 eV (29% of the mean size) in rev-vdW-DF2, 0.49 (43%) in r²SCAN+rVV10, 0.33 (29%) in optB88-vdW and 0.29 (25%) in RPBE. In rev-vdW-DF2, all of them were too strong. RPBE's error is mostly that of NH₃ and two alkanes, which it binds too weakly or not at all. In rev-vdW-DF2, 7 differences between them of over 0.2 eV (0.61 on average) were 25% off, and 100% had the right sign. So rev-vdW-DF2 missed our pass mark (0.2 eV and 25%, with differences under 50% off and 85% right in sign). Trends between faces are barely tested. No measured case had a halogen, a precursor or a large ligand, or was on Mo or a compound.", "In all 26 whole reactions that were checked against tabulated enthalpies (of metal halides, carbonyls and RuO₄), all four methods put the way from the gaseous precursor to the film too far uphill, by a mean 1.6 to 1.9 eV a molecule (47% to 57% of the mean size). Their spread doesn't show this error, and how it's shared among the steps is unknown.", "A random 75 early fragments were searched again, about three times as hard and from another seed. In rev-vdW-DF2 that found a state over 0.1 eV lower (3% of a mean formation energy) in 6 of them, by at most 0.8 eV. The larger ones among them had had about 50 to 65 starts on PET-MAD, where later ones have 112."], "first_starts_that_became_something_else_on_PET-MAD": {"Ti(cyclo[CCHCHCHCH])(CH3)(Cp)* + CH3*": 25, "Ti(MeCp)(CH3)(Cp)*": 12, "Ti([CH]1[CH][CH][C]([CH]2[CH][CH][CH][CH]2)[CH]1)(CH3)2*": 10, "Ti(CH3)(Cp)* + cyclo[CCHCHCHCH]* + CH3*": 1, "others": 4}, "formation_energy_eV": {"reaction": "Ti(solid) + 12 CH4(g) → Ti(cyclo[CCHCHCHCH])(CH3)2(Cp)* + 16.5 H2(g)", "rev-vdW-DF2": 10.78, "r²SCAN+rVV10": 12.04, "optB88-vdW": 10.51, "RPBE": 14.01, "range": "3.50 eV, 30% of their mean size (1.53 eV without RPBE)", "signs": "agree"}, "in_rev-vdW-DF2": {"bonded": "C to 1 Si and 1 Ti", "bonds_to_the_slab_Å": {"C20–Si(s)": [1.89], "C20–Ti(s)": [2.56]}, "own_bonds_Å": {"Ti1–C2": 2.16, "Ti1–C6": 2.16, "Ti1–C10": 2.4, "Ti1–C12": 2.37, "C10–C12": 1.42, "Ti1–C14": 2.38, "C12–C14": 1.42, "Ti1–C16": 2.41, "C14–C16": 1.42, "Ti1–C18": 2.42, "C10–C18": 1.42, "C16–C18": 1.42, "Ti1–C20": 2.4, "Ti1–C21": 2.42, "C20–C21": 1.45, "Ti1–C23": 2.45, "C21–C23": 1.41, "Ti1–C25": 2.46, "C23–C25": 1.42, "Ti1–C27": 2.42, "C20–C27": 1.45, "C25–C27": 1.4}, "bader_charge_e": -0.75, "bader_charges_e": {"Ti1": 1.71, "C2": -0.37, "C6": -0.38, "C10": -0.11, "C12": -0.15, "C14": -0.15, "C16": -0.12, "C18": -0.11, "C20": -0.93, "C21": -0.15, "C23": -0.12, "C25": -0.09, "C27": -0.12}, "work_function_eV": {"clean": 4.68, "with_it": 4.34}, "d_band_centre_of_the_bonded_atoms_when_clean_eV": 1.13, "largest_move_of_a_slab_atom_Å": 0.33, "wavenumbers_cm-1": "30 39 43 52 66 80 150 161 173 182 204 207 233 252 255 267 282 298 300 338 399 457 469 521 530 578 594 596 601 663 684 801 806 811 819 823 832 833 834 854 879 900 907 908 1011 1013 1018 1043 1052 1055 1060 1111 1124 1134 1134 1166 1251 1281 1353 1367 1369 1380 1392 1395 1404 1406 1423 1432 1435 2909 2924 2983 3002 3014 3020 3105 3123 3125 3134 3135 3138 3145 3151 3161", "poses_and_their_eV_above_it_on_the_structures_mesh": [["C to 1 Si and 1 Ti", 0.0], ["C to 1 Si and 1 Ti", 0.02]], "structure_Å": "Ti1 0.00 0.00 3.60; C2 0.40 0.97 5.49; H3 0.43 2.06 5.32; H4 -0.40 0.75 6.21; H5 1.36 0.66 5.93; C6 -1.77 1.21 3.28; H7 -2.22 1.06 2.28; H8 -2.53 0.96 4.03; H9 -1.50 2.27 3.38; C10 -0.23 -1.78 5.20; H11 0.17 -1.66 6.20; C12 0.47 -2.28 4.07; H13 1.50 -2.62 4.06; C14 -0.42 -2.26 2.96; H15 -0.19 -2.60 1.95; C16 -1.66 -1.74 3.40; H17 -2.53 -1.57 2.78; C18 -1.54 -1.44 4.78; H19 -2.31 -0.99 5.40; C20 0.79 0.31 1.35; C21 1.83 -0.39 2.06; H22 2.12 -1.43 1.89; C23 2.35 0.45 3.06; H24 3.13 0.20 3.77; C25 1.67 1.70 2.98; H26 1.85 2.57 3.61; C27 0.72 1.62 1.95; H28 0.04 2.41 1.64; Ti(s) 1.92 0.41 -0.95; Si(s) -0.41 -0.38 0.07"}, "run_times": ["a search for a fragment's poses with the learned potential PET-MAD (124 atoms): 1,318 s on 16 vCPUs (Intel Xeon).", "relaxations with a learned potential, and not DFT (124 atoms): 29 s on one shared H100.", "rev-vdW-DF2 relaxation of a slab, 5 runs (96 to 124 atoms): 48 to 745 s each on 16 vCPUs (AMD EPYC, Intel Xeon).", "rev-vdW-DF2 single point on a slab, with a search for lower electronic states, 3 runs (96 to 124 atoms): 40 to 243 s each on 16 vCPUs (AMD EPYC).", "r²SCAN+rVV10 single point on a slab, with a search for lower electronic states, 2 runs (96 to 124 atoms): 135 to 157 s each on 16 vCPUs (AMD EPYC, Intel Xeon).", "optB88-vdW single point on a slab, with a search for lower electronic states, 2 runs (96 to 124 atoms): 38 to 49 s each on 16 vCPUs (AMD EPYC).", "RPBE single point on a slab, with a search for lower electronic states, 2 runs (96 to 124 atoms): 27 to 187 s each on 16 vCPUs (AMD EPYC, Intel Xeon).", "rev-vdW-DF2 force constants of an adsorbate by finite differences in the DFT code, 5 runs (124 atoms): 872 to 1,730 s each on 16 vCPUs (AMD EPYC, Intel Xeon)."]}